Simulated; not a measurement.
{"formula": "GdTl3", "space_group": "Pm-3m", "property": "optical response and colour of a metal", "method": {"name": "r²SCAN", "program": "dft", "known_error": "In our tests on 21 metals, its reflectance near 633 nm missed the measured one by 4 percentage points in the median, but by 19 to 28 in copper, TiN and AuAl₂, and in an earlier test by 38 in VN."}, "notes": ["The spectrum is that of independent particles, without local fields or spin–orbit coupling. The free electrons' damping isn't calculated, but taken as 0.1 eV. The transitions between bands are smeared by 0.1 eV, and their lifetimes, which would smooth peaks and dips, are left out.", "A reflectance is a flat surface's at normal incidence, and the colour is that of its mirror reflection in daylight. They and ε are means over polarisations. The film is free-standing and has that mean ε, and the sunlight is AM1.5G. The sphere is far smaller than the wavelength, and a value for a range is a mean over photon energy.", "These are the figures of the magnetic order that is given, and can change much with that order. The plasma energy and colour can be far off if the moments are false. r²SCAN misplaces the f levels of Gd, so the transitions from or to them are unreliable.", "The lowest plasmon is taken as the first energy at which ε₁ rises through zero with an ε₂ under 2, or under 5 if that zero is sharp. The strongest peak of energy loss can lie far higher. Over 8 eV ε₁ often grazes zero, so the plasmon can be many eV wide, and another zero could have counted. Its energy hasn't been tested against measurement.", "The remaining notes are on the crystal's structure and ground state.", "r²SCAN can choose the wrong magnetic order in a metal."], "structure": {"cell": {"a": 4.749}, "sites": [["Gd", "1a", 0, 0, 0], ["Tl", "3c", 0, 0.5, 0.5]], "relaxed_in": "r²SCAN", "starting_structure": "a measured one from the Crystallography Open Database"}, "values": {"unscreened_plasma_energy_of_free_electrons_eV": 5.64, "lowest_plasmon_eV": 10.95, "interband_onset_eV": null, "reflectance_percent": {"450 nm": 62, "550 nm": 72, "633 nm": 73, "650 nm": 73}, "permittivity_at_633_nm": {"ε1": -17, "ε2": 19}, "interband_ε2": {"0.5 eV": 124, "0.75 eV": 55, "1 eV": 41, "1.25 eV": 35, "1.5 eV": 28, "2 eV": 18, "3 eV": 10, "5 eV": 5.6}, "plasmonic_quality_−ε1/ε2_at_633_nm": 0.89, "colour_CIELAB": {"L*": 88, "a*": -1, "b*": 7, "C*": 8}, "sunlight_absorbed_by_an_opaque_piece_percent": 26, "daylight_through_a_10_nm_film_percent": 24, "absorption_of_a_small_sphere_in_water_um2_per_um3": {"400 to 700 nm": 17, "700 to 1350 nm": 3.1}, "mean_interband_ε2_from_800_to_2500_nm": 48}, "ground_state": {"method": "r²SCAN", "program": "dft", "energy_above_hull_meV_per_atom": 0, "magnetic_order": "antiferromagnetic"}, "notes_on_the_results": {"notes": ["With the transitions between bands, the lowest plasmon lies at 10.95 eV, where the mean ε₁ rises through zero and ε₂, with the free electrons' part, is 0.56.", "The mean ε₂ of the transitions between bands is already over 1 at 0.3 eV, the lowest energy that is looked at, so no onset is given. A clear window, in which it stays under 1 just above the plasmon, is looked for only where the plasmon lies under 5 eV.", "The absorption of a small sphere of it in water has no strong, clear peak between 0.5 and 5 eV, but rises to 95 μm² per μm³ by 5 eV. The sphere's plasmon needs ε₁ near −3.5 and a small ε₂."]}, "run_times": {"this_property": ["r²SCAN single point with independent-particle optics (8 atoms, 432 k-points, 83 empty bands, spin-polarised): 32 min on 4 vCPUs (AMD EPYC)."]}}